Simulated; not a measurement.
{"formula": "AgZn2Ga8", "space_group": "C2/m", "property": "relaxed structure and formation energy", "method": {"name": "r²SCAN", "program": "dft", "known_error": "On alloys and other crystals with few anions or none in our tests, it missed measured formation enthalpies by 0.05 eV per atom and volumes by 1.5% on average. Its competing phases and elements may have used any of our builds. Put on one zero, their energies agreed within 0.13 meV per atom in nine of ten, but about one magnetic run in fifty ended in another state."}, "notes": ["A learned potential took the relaxation's first steps, and DFT finished it. No distortion of lower symmetry was looked for, except any that an order of spins or orbitals brings, so the crystal may be unstable against one.", "The hull is built from a list of measured and predicted phases of these elements, in the same method. Most of those were relaxed by a learned potential and then loosely by DFT, which in a few left the potential's cell as it was.", "In our tests the cohesive energies of 22 transition metals missed by 0.4 eV per atom on average, and a compound carries its elements' errors in proportion.", "The states at the Fermi level are averaged over about 0.1 eV.", "A label such as Ga1 counts that element's sites, in the structure's order.", "The formation energy is relative to fcc Ag, hcp Zn and α-Ga.", "Our list of phases has no other structure of this formula, so none was compared."], "structure": {"cell": {"a": 10.75, "b": 8.263, "c": 4.701, "beta": 101.32}, "sites": [["Ag", "2a", 0, 0, 0], ["Zn", "4i", 0.1274, 0, 0.5646], ["Ga", "4i", 0.2501, 0, 0.1431], ["Ga", "4i", 0.3734, 0, 0.7066], ["Ga", "8j", 0.0662, 0.2882, 0.7776]], "relaxed_in": "r²SCAN", "before_relaxation": {"source": "a calculated one from the Alexandria database", "space_group": "C2/m", "cell": {"a": 10.875, "b": 8.337, "c": 4.819, "beta": 101.01}, "sites": [["Ag", "2a", 0, 0, 0], ["Zn", "4i", 0.128, 0, 0.5569], ["Ga", "4i", 0.2499, 0, 0.1308], ["Ga", "4i", 0.3761, 0, 0.6948], ["Ga", "8j", 0.0669, 0.2869, 0.7788]]}}, "values": {"formation_energy_eV_per_atom": 0.096, "energy_above_hull_meV_per_atom": 109, "cohesive_energy_eV_per_atom": 2.5, "band_gap_eV": 0.0, "states_at_fermi_level_per_eV_per_atom": 0.27, "unenhanced_sommerfeld_coefficient_mJ_per_K2_per_mol_of_atoms": 0.64, "density_g_per_cm3": 6.46, "volume_Å3_per_atom": 18.61, "magnetic_order": "none", "dimensions_of_bonding": 3, "is_polar": false, "nearest_neighbours_Å": {"Zn–Ga": 2.59, "Ga–Ga": 2.61, "Ag–Ga": 2.64}, "neighbours": {"Ag": "6 Ga (2 at 2.64 and 4 at 2.75 Å) and 4 Zn (2 at 2.68 and 2 at 2.74 Å)", "Zn": "5 Ga at 2.59 to 2.78 Å, 2 Ag at 2.68 and 2.74 Å and 1 Zn at 2.69 Å", "Ga1": "2 Zn at 2.59 and 2.78 Å, 4 Ga (2 at 2.61, 1 at 2.65 and 1 at 2.72 Å) and 1 Ag at 2.64 Å", "Ga2": "1 Zn at 2.60 Å and 8 Ga at 2.65 to 3.04 Å", "Ga3": "6 Ga at 2.61 to 3.04 Å, 1 Zn at 2.71 Å and 1 Ag at 2.75 Å"}, "lowest_mixture_of_other_formulas": [{"formula": "Ga", "share_of_atoms": 0.727}, {"formula": "AgZn2", "space_group": "Fd-3m", "share_of_atoms": 0.273, "formation_energy_eV_per_atom": -0.048, "structure_is_by_analogy": true}], "energy_above_that_mixture_meV_per_atom": 109}, "notes_on_the_results": {"notes": ["No moments survive from a start with parallel spins."]}, "run_times": {"relaxation_and_ground_state": ["The learned potential PET-MAD, first guess at the structure, which DFT may not use (11 atoms): 16 s on 4 vCPUs (AMD EPYC).", "r²SCAN single point, 2 runs (11 atoms): 17 s (54 k-points, spin-polarised) and 18 s (175 k-points, light settings) on 4 vCPUs (Intel Xeon).", "r²SCAN single point, 2 runs (11 atoms): 12 s (175 k-points, spin-polarised, light settings) and 17 s (432 k-points) on 16 vCPUs (Intel Xeon).", "r²SCAN relaxation, 2 runs (11 atoms, 7 steps): 24 s (200 k-points) and 45 s (432 k-points) on 16 vCPUs (Intel Xeon).", "r²SCAN single point with band energies (11 atoms, 252 k-points, bands at 300 k-points): 18 s on 16 vCPUs (Intel Xeon).", "Together these used 34 vCPU-minutes."]}}